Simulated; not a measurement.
{"formula": "SnSe", "space_group": "I4/m", "property": "effective masses", "method": {"name": "r²SCAN+rVV10 without spin–orbit coupling or phonons, as the bare bands' conductivity masses, averaged over each edge's carriers at 300 K", "program": "The DFT code and BoltzTraP2 26.3.1", "known_error": "In our tests against HSE06 with spin–orbit coupling, r²SCAN's mean masses were 8% off for the electrons of 12 semiconductors and 13% off for the holes of nine, which were mostly too light."}, "notes": ["A carrier's mass is the harmonic mean over directions.", "The distance to the next band is the least at one k-point, among the states within 0.1 eV of the edge.", "Coordinates of k are in the reciprocal axes of the conventional cell."], "caution": "The crystal's structure or ground state is in some doubt; see the notes after the results.", "values": {"electron_mass_mₑ": 0.48, "electron_masses_by_direction_mₑ": {"in the ab plane": 0.48, "along c": 0.5}, "electron_density_of_states_mass_mₑ": 1.9, "effective_density_of_conduction_states_at_300_K_per_cm3": 6.4e+19, "conduction_bottom_at": "near k = (0.44, 0.2, 0.38)", "distance_to_the_next_conduction_band_eV": 0.52, "hole_mass_mₑ": 0.53, "hole_masses_by_direction_mₑ": {"in the ab plane": 0.37, "along c": 3.5}, "hole_density_of_states_mass_mₑ": 0.81, "effective_density_of_valence_states_at_300_K_per_cm3": 1.8e+19, "valence_top_at": "Γ", "distance_to_the_next_valence_band_eV": 0.33}, "measured": ["Measured on SnSe (Pnma): hole mass 0.35 m_e (photoemission).", "Measured on SnSe (orthorhombic Pnma layered): hole mass 0.16 m_e (single crystal, along c, 20 K, ARPES).", "Measured on SnSe (orthorhombic, distorted NaCl, Pnma): hole mass 0.15 m_e.", "Measured on SnSe (orthorhombic, Pnma): hole mass 0.15 m_e (density-of-states).", "Measured on SnSe (orthorhombic Pnma (low-temperature phase)): hole mass 0.13 m_e (single crystal, along c, 20 K, ARPES).", "Measured on SnSe (orthorhombic Pnma (layered, black-phosphorus-like)): hole mass 0.2 m_e (Shubnikov-de Haas oscillations)."], "structure": {"cell": {"a": 11.562, "c": 3.891}, "sites": [["Sn", "8h", 0.1081, 0.2121, 0], ["Se", "8h", 0.134, 0.6586, 0]], "relaxed_in": "r²SCAN+rVV10", "starting_structure": "a calculated one from the Alexandria database"}, "ground_state": {"method": "r²SCAN+rVV10", "program": "dft", "energy_above_hull_meV_per_atom": 121, "magnetic_order": "none"}, "notes_on_the_results": {"notes": ["The remaining notes are on the crystal's structure and ground state.", "The crystal lies 121 meV per atom above another structure of this formula, one from the Materials Project in space group Pnma.", "At its size, the gap in r²SCAN+rVV10 is typically 20 to 40% too narrow, by our tests, and can be under half the real one."]}, "run_times": {"this_property": ["r²SCAN+rVV10 single point with band energies, 2 runs (8 atoms, 48 k-points): 10 s (bands at 1 k-point) and 14 s (bands at 34 k-points) on 4 vCPUs (Intel Xeon).", "r²SCAN+rVV10 single point with band energies, 5 runs (8 atoms, 48 k-points): from 7 s to 25 s (both of those: bands at 320 k-points) on 16 vCPUs, summing to 60 s.", "BoltzTraP2, band interpolation and Boltzmann transport (8 atoms, 5 bands, 729 irreducible k-points): 16 s on 4 vCPUs (Intel Xeon).", "Together these used 19 vCPU-minutes."]}}